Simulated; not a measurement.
{"formula": "Ca3PdZn3", "space_group": "C2/m", "property": "relaxed structure and formation energy", "method": {"name": "r²SCAN", "program": "dft", "known_error": "On alloys and other crystals with few anions or none in our tests, it missed measured formation enthalpies by 0.05 eV per atom and volumes by 1.5% on average. Its competing phases and elements may have used any of our builds. Put on one zero, their energies agreed within 0.13 meV per atom in nine of ten, but about one magnetic run in fifty ended in another state."}, "notes": ["The hull is built from a list of measured and predicted phases of these elements, in the same method. Most of those were relaxed by a learned potential and then loosely by DFT, which in a few left the potential's cell as it was.", "In our tests the cohesive energies of 22 transition metals missed by 0.4 eV per atom on average, and a compound carries its elements' errors in proportion.", "The states at the Fermi level are averaged over about 0.1 eV.", "A label such as Ca1 counts that element's sites, in the structure's order.", "The formation energy is relative to fcc Ca, fcc Pd (ferromagnetic in r²SCAN, unlike the real metal; the moments lower that metal by about 10 meV per Pd atom) and hcp Zn.", "Our list of phases has no other structure of this formula, so none was compared."], "structure": {"cell": {"a": 10.682, "b": 4.363, "c": 14.966, "beta": 108.88}, "sites": [["Ca", "4i", 0.0348, 0, 0.3881], ["Ca", "4i", 0.1085, 0, 0.9214], ["Ca", "4i", 0.2558, 0, 0.2392], ["Pd", "4i", 0.2594, 0, 0.6054], ["Zn", "4i", 0.3589, 0, 0.4629], ["Zn", "4i", 0.4038, 0, 0.9219], ["Zn", "4i", 0.446, 0, 0.7648]], "relaxed_in": "r²SCAN", "before_relaxation": {"source": "a guess, made by putting other elements into a known structure and scaling its cell", "space_group": "C2/m", "cell": {"a": 11.007, "b": 4.328, "c": 14.974, "beta": 108.65}, "sites": [["Ca", "4i", 0.0292, 0, 0.3898], ["Ca", "4i", 0.108, 0, 0.9207], ["Ca", "4i", 0.2512, 0, 0.2392], ["Pd", "4i", 0.2643, 0, 0.6109], ["Zn", "4i", 0.3334, 0, 0.4621], ["Zn", "4i", 0.4045, 0, 0.9212], ["Zn", "4i", 0.4486, 0, 0.7634]]}}, "values": {"formation_energy_eV_per_atom": -0.411, "energy_above_hull_meV_per_atom": 23, "cohesive_energy_eV_per_atom": 2.52, "band_gap_eV": 0.0, "states_at_fermi_level_per_eV_per_atom": 0.54, "unenhanced_sommerfeld_coefficient_mJ_per_K2_per_mol_of_atoms": 1.27, "density_g_per_cm3": 4.25, "volume_Å3_per_atom": 23.57, "magnetic_order": "none", "dimensions_of_bonding": 3, "is_polar": false, "nearest_neighbours_Å": {"Zn–Zn": 2.53, "Pd–Zn": 2.56, "Ca–Zn": 3.05}, "neighbours": {"Ca1": "7 Zn at 3.06 to 3.30 Å, 4 Pd (2 at 3.08, 1 at 3.18 and 1 at 3.36 Å) and 4 Ca (1 at 3.66, 1 at 3.73 and 2 at 3.78 Å)", "Ca2": "7 Zn at 3.09 to 3.26 Å and 6 Ca (1 at 3.80, 2 at 3.85 and 3 at 3.86 Å)", "Ca3": "6 Zn at 3.05 to 3.29 Å, 2 Pd at 3.23 Å and 6 Ca (1 at 3.73, 2 at 3.78 and 3 at 3.86 Å)", "Pd": "4 Zn (2 at 2.56, 1 at 2.57 and 1 at 2.67 Å) and 6 Ca at 3.08 to 3.36 Å", "Zn1": "3 Pd (2 at 2.56 and 1 at 2.67 Å), 1 Zn at 2.86 Å and 6 Ca at 3.06 to 3.30 Å", "Zn2": "2 Zn at 2.53 and 2.56 Å (121° apart) and 7 Ca at 3.09 to 3.29 Å", "Zn3": "1 Zn at 2.53 Å, 1 Pd at 2.57 Å (Zn–Zn–Pd 123°) and 7 Ca at 3.05 to 3.26 Å"}, "shortest_distances_of_other_pairs_Å": {"Pd–Pd": 3.79}, "lowest_mixture_of_other_formulas": [{"formula": "CaZn2", "space_group": "Imma", "share_of_atoms": 0.5, "formation_energy_eV_per_atom": -0.318, "structure_is_from": "the Materials Project"}, {"formula": "Ca3Pd2Zn2", "space_group": "Pbcm", "share_of_atoms": 0.333, "formation_energy_eV_per_atom": -0.583, "structure_is_by_analogy": true}, {"formula": "Ca5Pd2", "space_group": "C2/c", "share_of_atoms": 0.167, "formation_energy_eV_per_atom": -0.484, "structure_is_from": "the Materials Project"}], "energy_above_that_mixture_meV_per_atom": 23}, "notes_on_the_results": {"notes": ["DFT reaches this structure both by itself and after a learned potential has taken the relaxation's first steps. No distortion of lower symmetry was looked for, except any that an order of spins or orbitals brings, so the crystal may be unstable against one.", "No lower state came from starting with parallel or opposed spins."]}, "run_times": {"relaxation_and_ground_state": ["The learned potential PET-MAD, first guess at the structure, which DFT may not use (14 atoms): 13 s on 4 vCPUs (AMD EPYC).", "r²SCAN single point, 3 runs (14 atoms): from 19 s (120 k-points, light settings) to 28 s (36 k-points, spin-polarised) on 4 vCPUs (AMD EPYC), summing to 75 s.", "r²SCAN single point, 10 runs (14 atoms): from 12 s to 29 s (both of those: 120 k-points, spin-polarised, light settings) on 16 vCPUs (AMD EPYC), summing to 3.0 min.", "r²SCAN relaxation, 3 runs (14 atoms, 5 steps): from 9 s (54 k-points) to 23 s (288 k-points) on 16 vCPUs (AMD EPYC), summing to 47 s.", "r²SCAN single point with band energies (14 atoms, 144 k-points, bands at 236 k-points): 26 s on 16 vCPUs (AMD EPYC).", "Together these used 74 vCPU-minutes."]}}